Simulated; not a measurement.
{"formula": "NaCrO2", "space_group": "R-3m", "property": "band gap and magnetic moments under pressure", "method": {"name": "r²SCAN+U (U = 1 eV on Cr), from cells of slightly less and more volume with the shape and atoms relaxed, at 0 K", "program": "dft", "known_error": "In our tests of r²SCAN on nine mostly stiff crystals without moments, the gap's dE/d ln V was on average 1.0 eV from the measured one and its dE/dP 7 meV per GPa, though a soft crystal's error per GPa can be many times that, and those tests say nothing of a magnet's slopes."}, "notes": ["The remaining notes are on the crystal's structure and ground state.", "In our tests on oxides, the gap in r²SCAN with a U missed measured ones by 0.5 eV on average, and was about as often too wide as too narrow.", "r²SCAN+U can choose the wrong magnetic order, or give one to a crystal that really has none."], "caution": "The crystal's structure or ground state is in some doubt; see the notes after the results.", "structure": {"cell": {"a": 2.977, "c": 15.889}, "sites": [["Na", "3a", 0, 0, 0], ["Cr", "3b", 0, 0, 0.5], ["O", "6c", 0, 0, 0.233]], "relaxed_in": "r²SCAN+U (U = 1 eV on Cr)", "starting_structure": "a calculated one from the Materials Project"}, "values": {"gap_slope_with_pressure_meV_per_GPa": 11.9, "gap_slope_with_log_volume_eV": -1.61, "least_direct_gap_slope_with_log_volume_eV": -1.49, "log_moment_slope_with_log_volume": 0.17, "hydrostatic_bulk_modulus_GPa": 135}, "ground_state": {"method": "r²SCAN+U", "program": "dft", "energy_above_hull_meV_per_atom": 0, "band_gap_eV": 3.35, "magnetic_order": "antiferromagnetic"}, "notes_on_the_results": {"notes": ["With 2% less and more volume (steps of 0.02 in ln V), and the shape and atoms relaxed, in the same magnetic order, the pressure changes by +2.82 and −2.57 GPa, which is a bulk modulus of 135 GPa. Each 1% of volume changes a by 0.28% and c by 0.44%.", "The r²SCAN+U gap changes by +32 meV when squeezed and by −32 meV when stretched, so dE/d ln V is −1.61 eV and dE/dP is 11.9 meV per GPa.", "The least direct gap changes by +30 meV when squeezed and by −30 meV when stretched, so its dE/d ln V is −1.49 eV and its dE/dP is 11.1 meV per GPa.", "The integral of the spin density's size, which is 0.76 μB per atom, changes by −0.35% when squeezed and by +0.35% when stretched, so d ln m/d ln V is 0.17.", "The remaining notes are on the crystal's structure and ground state.", "A non-collinear magnetic order, of which none was calculated, is likely to be lower.", "In its magnetic order, a distortion strains the crystal by up to 0.3% and shifts atoms by up to 0.01 Å, which is averaged out in the structure that is given."]}, "run_times": {"this_property": ["r²SCAN+U relaxation in a fixed cell, 7 runs (16 atoms, 240 k-points, spin-polarised): from 15 s (2 steps) to 31 s (4 steps) on 16 vCPUs (AMD EPYC), summing to 2.6 min.", "r²SCAN+U single point with band energies, 3 runs (16 atoms, 240 k-points, bands at 73 k-points, spin-polarised): 11 to 17 s each on 16 vCPUs (AMD EPYC), summing to 43 s.", "Together these used 53 vCPU-minutes."]}}